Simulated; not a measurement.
{"formula": "K2SBr6", "space_group": "Fm-3m", "property": "orbital make-up of the electronic states", "method": {"name": "r²SCAN+rVV10, with Löwdin's projections of the states", "program": "our DFT code", "known_error": "In our tests on 61 crystals, our DFT code and VASP agreed within 0.05 eV on a centre and 1 point on a share nine times in ten, but another choice of orbitals often changes a share by 10 to 60% of itself, and typically moves a centre by 0.1 eV, or by 0.3 for an early metal's d and 0.7 for a metal's p."}, "notes": ["Our DFT code projects the states on free atoms' orbitals, made orthogonal by Löwdin's method, and our own script averages over energy, so counts and shares are approximate.", "A shell's centre is the mean energy of the middle 80% of its filled states, over all its element's atoms, and its marks are the means around their 10% and 90% points. Its count includes its share of the bonds, so a formally empty shell has one too.", "Energies are from the valence-band top, and states are counted down to −17 eV. A shell may have gaps between its marks, so its centre is a mean and needn't be a level. Weight in a distant band can pull a mark far out, and the centre too.", "The shares of the highest filled and the lowest empty state are means over any states that are degenerate with them. Those within 0.3 eV can differ, since a flatter band nearby can outweigh that state.", "The rest of the states lies in shells that aren't named, such as most elements' outer s, or in no orbital, as between the atoms. Most metals' empty p shells aren't projected on, so their neighbours' counts and shares take in part of that weight.", "These states are calculated without spin–orbit coupling, which would split Br 4p.", "The remaining notes are on the crystal's structure and ground state.", "The gap of a halide in r²SCAN+rVV10 is typically 25 to 35% too narrow, by our tests."], "values": {"filled_shells": {"K 3p": {"electrons_per_atom": 6.0, "centre_eV": -12.37, "lower_mark_eV": -12.4, "upper_mark_eV": -12.3}, "S 3p": {"electrons_per_atom": 3.4, "centre_eV": null, "lower_mark_eV": null, "upper_mark_eV": -4.0}, "Br 4p": {"electrons_per_atom": 5.3, "centre_eV": -1.51, "lower_mark_eV": -3.9, "upper_mark_eV": -0.4}}, "shares_within_0.3_eV_of_the_valence_band_top_percent": {"Br 4p": 95, "the rest": 5}, "shares_within_0.3_eV_of_the_conduction_band_bottom_percent": {"Br 4p": 48, "S 3p": 45, "the rest": 7}, "shares_of_the_highest_filled_state_percent": {"Br 4p": 100}, "shares_of_the_lowest_empty_state_percent": {"S 3p": 48, "Br 4p": 45, "the rest": 8}}, "structure": {"cell": {"a": 10.194}, "sites": [["K", "8c", 0.25, 0.25, 0.25], ["S", "4a", 0, 0, 0], ["Br", "24e", 0.2445, 0, 0]], "relaxed_in": "r²SCAN+rVV10", "starting_structure": "a calculated one from the Alexandria database"}, "ground_state": {"method": "r²SCAN+rVV10", "program": "our DFT code", "energy_above_hull_meV_per_atom": 22, "magnetic_order": "none"}, "notes_on_the_results": {"notes": ["Part of S 3p lies far down, among the s bands, which pull its lower mark down to −11.0 eV, and can pull its centre too, which comes out at −5.38 eV, so neither is given as a value.", "The highest energy at which K 3p holds most of the states is −12.33 eV, and the next band begins 0.10 eV above that."]}, "run_times": {"this_property": ["Our DFT code, r²SCAN+rVV10 single point with density of states (9 atoms, 5×5×5 k-mesh, 10×10×10 k-mesh for the density of states): 9 s on 16 vCPUs (Intel Xeon)."]}}